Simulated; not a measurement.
{"formula": "CON6", "space_group": "Pnma", "property": "orbital make-up of the electronic states", "method": {"name": "r²SCAN+rVV10, with Löwdin's projections of the states", "program": "our DFT code", "known_error": "In our tests on 61 crystals, our DFT code and VASP agreed within 0.05 eV on a centre and 1 point on a share nine times in ten, but another choice of orbitals often changes a share by 10 to 60% of itself, and typically moves a centre by 0.1 eV, or by 0.3 for an early metal's d and 0.7 for a metal's p."}, "notes": ["Our DFT code projects the states on free atoms' orbitals, made orthogonal by Löwdin's method, and our own script averages over energy, so counts and shares are approximate.", "A shell's centre is the mean energy of the middle 80% of its filled states, over all its element's atoms, and its marks are the means around their 10% and 90% points. Its count includes its share of the bonds, so a formally empty shell has one too.", "What a shell has below the lowest energy that is counted, as in the 2s bands of N, O and F, is left out, so its count can be short.", "Energies are from the valence-band top, and states are counted down to −12 eV. A shell may have gaps between its marks, so its centre is a mean and needn't be a level. Weight in a distant band can pull a mark far out, and the centre too.", "The shares of the highest filled and the lowest empty state are means over any states that are degenerate with them. Those within 0.3 eV can differ, since a flatter band nearby can outweigh that state.", "The rest of the states lies in shells that aren't named, such as most elements' outer s, or in no orbital, as between the atoms.", "The remaining notes are on the crystal's structure and ground state.", "In a crystal of molecules, the gap in r²SCAN+rVV10 was typically 35 to 45% narrower than by G₀W₀ in our tests."], "structure": {"cell": {"a": 5.364, "b": 5.525, "c": 13.82}, "sites": [["C", "4c", 0.2224, 0.25, 0.0061], ["O", "4c", 0.04, 0.25, 0.0577], ["N", "4c", 0.0136, 0.25, 0.8675], ["N", "4c", 0.0022, 0.25, 0.3752], ["N", "4c", 0.0575, 0.25, 0.2969], ["N", "4c", 0.2243, 0.25, 0.9044], ["N", "4c", 0.3342, 0.25, 0.6742], ["N", "4c", 0.4716, 0.25, 0.0359]], "relaxed_in": "r²SCAN+rVV10", "starting_structure": "a measured one from the Crystallography Open Database"}, "values": {"filled_shells": {"C 2p": {"electrons_per_atom": 1.7, "centre_eV": -6.35, "lower_mark_eV": -9.5, "upper_mark_eV": -3.8}, "O 2p": {"electrons_per_atom": 4.6, "centre_eV": -2.75, "lower_mark_eV": -5.9, "upper_mark_eV": -0.3}, "N 2p": {"electrons_per_atom": 2.9, "centre_eV": -4.67, "lower_mark_eV": -7.9, "upper_mark_eV": -0.5}}, "shares_within_0.3_eV_of_the_valence_band_top_percent": {"N 2p": 61, "O 2p": 37, "the rest": 2}, "shares_within_0.3_eV_of_the_conduction_band_bottom_percent": {"N 2p": 73, "C 2p": 13, "O 2p": 8, "the rest": 6}, "shares_of_the_highest_filled_state_percent": {"N 2p": 54, "O 2p": 43, "the rest": 3}, "shares_of_the_lowest_empty_state_percent": {"N 2p": 60, "C 2p": 22, "O 2p": 15, "the rest": 3}}, "ground_state": {"method": "r²SCAN+rVV10", "program": "our DFT code", "energy_above_hull_meV_per_atom": 607, "magnetic_order": "none"}, "notes_on_the_results": {"notes": ["The remaining notes are on the crystal's structure and ground state.", "Its volume ends 6% smaller than in the measured structure from which it began. The calculation leaves out thermal and zero-point expansion."]}, "run_times": {"this_property": ["Our DFT code, r²SCAN+rVV10 single point with density of states (32 atoms, 75 k-points, 440-point k-mesh for the density of states): 44 s on 16 vCPUs (Intel Xeon)."]}}